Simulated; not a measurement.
{"formula": "K3NaU3S8", "space_group": "R-3m", "property": "Bader charges", "method": {"name": "r²SCAN+rVV10, with Bader's analysis of the density", "program": "our DFT code", "known_error": "In our tests on over 100 crystals, our DFT code's and VASP's mean charges of an element differed by 0.01 e in the median, and by about 0.3 e at most, in perchlorates, where our DFT code's match a calculation with all the electrons."}, "notes": ["Sites are numbered by element in the order of the structure's list, and are given only where an element's atoms differ by 0.05 e or more.", "A Bader charge is not an oxidation state: in a salt it's usually smaller, and in an alloy it also counts how the atoms share the space.", "Our own script averages the atoms' charges, and gives any maximum of the density on a bond between two like atoms of a non-metal or metalloid to those atoms.", "The values leave out spin–orbit coupling.", "The remaining notes are on the crystal's structure and ground state.", "A partly filled 5f shell has several states in r²SCAN, and a calculation can end in one that is up to 0.1 eV per atom above the lowest, with another gap and another ranking of the magnetic orders.", "The ground state's moments on uranium are the spins alone, without the orbital moments that spin–orbit coupling brings. The real moments on uranium, and their order, may be quite different, or they may vanish.", "r²SCAN puts the filled 5f levels of uranium too high and the empty ones too low, so the real gap may be much wider than r²SCAN's.", "r²SCAN+rVV10 can choose the wrong magnetic order, or give one to a crystal that really has none."], "caution": "The crystal's structure or ground state is in some doubt; see the notes after the results.", "values": {"mean_charges_e": {"K": 0.82, "Na": 0.86, "U": 2.1, "S": -1.2}, "charges_of_unlike_sites_e": {"S1": -1.25, "S2": -1.19}, "mean_basin_volumes_Å3": {"K": 21.7, "Na": 9.0, "U": 19.8, "S": 34.1}}, "structure": {"cell": {"a": 8.104, "c": 21.638}, "sites": [["K", "9d", 0.5, 0, 0.5], ["Na", "3a", 0, 0, 0], ["U", "9e", 0.5, 0, 0], ["S", "6c", 0, 0, 0.2642], ["S", "18h", 0.1562, 0.8438, 0.6001]], "relaxed_in": "r²SCAN+rVV10", "starting_structure": "a calculated one from the Alexandria database"}, "ground_state": {"method": "r²SCAN+rVV10", "program": "our DFT code", "energy_above_hull_meV_per_atom": 39, "magnetic_order": "ferromagnetic", "kind_of_order_is_decided_in_this_method": false}, "notes_on_the_results": {"notes": ["The remaining notes are on the crystal's structure and ground state.", "The magnetic order is undecided, since the lowest states are too close to rank with confidence."]}, "run_times": {"this_property": ["Our DFT code, r²SCAN+rVV10 single point with Bader charges (15 atoms, 100 k-points, spin-polarised): 54 s on 16 vCPUs (Intel Xeon)."]}}